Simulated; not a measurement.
{"formula": "Y2ScPd", "space_group": "P4/mmm", "property": "optical response and colour of a metal", "method": {"name": "r²SCAN", "program": "dft", "known_error": "In our tests on 21 metals, its reflectance near 633 nm missed the measured one by 4 percentage points in the median, but by 19 to 28 in copper, TiN and AuAl₂, and in an earlier test by 38 in VN."}, "notes": ["The spectrum is that of independent particles, without local fields or spin–orbit coupling. The free electrons' damping isn't calculated, but taken as 0.1 eV. The transitions between bands are smeared by 0.1 eV, and their lifetimes, which would smooth peaks and dips, are left out.", "A reflectance is a flat surface's at normal incidence, and the colour is that of its mirror reflection in daylight. They and ε are means over polarisations. The film is free-standing and has that mean ε, and the sunlight is AM1.5G. The sphere is far smaller than the wavelength, and a value for a range is a mean over photon energy.", "These are the figures of the magnetic order that is given, and can change much with that order. The plasma energy and colour can be far off if the moments are false.", "The lowest plasmon is taken as the first energy at which ε₁ rises through zero with an ε₂ under 2, or under 5 if that zero is sharp. The strongest peak of energy loss can lie far higher. Over 8 eV ε₁ often grazes zero, so the plasmon can be many eV wide, and another zero could have counted. Its energy hasn't been tested against measurement.", "The remaining notes are on the crystal's structure and ground state.", "r²SCAN can give a metal moments that are too large, or that the real one lacks, and can choose the wrong order."], "values": {"unscreened_plasma_energy_of_free_electrons_eV": 3.46, "least_unscreened_plasma_energy_over_polarisations_eV": 2.84, "polarisation_of_plasmon_and_onset": "across c", "lowest_plasmon_eV": 11.72, "interband_onset_eV": null, "reflectance_percent": {"450 nm": 43, "550 nm": 50, "633 nm": 56, "650 nm": 58}, "permittivity_at_633_nm": {"ε1": -5.1, "ε2": 13}, "interband_ε2": {"0.5 eV": 28, "0.75 eV": 36, "1 eV": 26, "1.25 eV": 26, "1.5 eV": 27, "2 eV": 12, "3 eV": 7.4, "5 eV": 6.2}, "plasmonic_quality_−ε1/ε2_at_633_nm": 0.4, "colour_CIELAB": {"L*": 77, "a*": 2, "b*": 8, "C*": 8}, "sunlight_absorbed_by_an_opaque_piece_percent": 44, "daylight_through_a_10_nm_film_percent": 37, "width_of_hyperbolic_range_eV": 0.0, "absorption_of_a_small_sphere_in_water_um2_per_um3": {"400 to 700 nm": 27, "700 to 1350 nm": 5.7}, "mean_interband_ε2_from_800_to_2500_nm": 28}, "structure": {"cell": {"a": 3.537, "c": 8.186}, "sites": [["Y", "2g", 0, 0, 0.2934], ["Sc", "1c", 0.5, 0.5, 0], ["Pd", "1d", 0.5, 0.5, 0.5]], "relaxed_in": "r²SCAN", "starting_structure": "a calculated one from the Alexandria database"}, "ground_state": {"method": "r²SCAN", "program": "dft", "energy_above_hull_meV_per_atom": 98, "magnetic_order": "ferromagnetic"}, "notes_on_the_results": {"notes": ["The free electrons' plasma energy is 3.46 eV (3.7 across c and 2.8 along c). The plasmon is given for light polarised across c, where the crystal conducts best. That polarisation's ε₁ first rises through zero at 0.65 eV, but with an ε₂ of 37 that is too damped to count as a plasmon. The lowest zero that is sharp, or has little loss, is the plasmon at 11.72 eV.", "Up to 8 eV, the mean ε₂ of the transitions between bands has a local peak of 7.7 at 4.5 eV. For light polarised across c, the ε₂ of the transitions between bands is already over 1 at 0.3 eV, the lowest energy that is looked at, so no onset is given. A clear window, in which it stays under 1 just above the plasmon, is looked for only where the plasmon lies under 5 eV.", "The absorption of a small sphere of it in water has no strong, clear peak between 0.5 and 5 eV, but rises to 70 μm² per μm³ by 5 eV. The sphere's plasmon needs ε₁ near −3.5 and a small ε₂.", "From 3.47 eV to 4.26 eV, ε₁ is negative for one polarisation and positive for another, and that is the widest of several such stretches. But to count as hyperbolic it has to be larger in size than ε₂ in both, and no such range is 0.05 eV wide. Within that stretch it comes nearest at 4.01 eV, where ε is 1.4 + 6.3i across c and −1.3 + 5.8i along c."]}, "run_times": {"this_property": ["r²SCAN single point with independent-particle optics (4 atoms, 2,028 k-points, 1,014-point k-mesh for the optics, 77 bands, k·p interpolation between the k-points, spin-polarised): 2.3 min on 4 vCPUs (Intel Xeon)."]}}